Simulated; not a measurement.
{"formula": "Ti2N2S", "space_group": "P6_3/mmc", "property": "surface energy and work function", "of": {"face": "(1 0 -1 0)", "termination": "half a plane of S, with TiN at 0.98 Å beneath it as cut"}, "method": {"name": "r²SCAN on a slab", "program": "dft", "known_error": "In our r²SCAN tests, work functions were 0.2 eV too low on average and up to 0.7 (37 faces of 16 crystals), and five elements' mean surface energies within 21% of measurement; compounds' are untested."}, "notes": ["The surface stress is rough: in our test on one face of a metal, it went from 0.8 to 1.9 N/m with the mesh and the thickness.", "The cut leaves half of one plane on each side, and a face that ends in a whole plane can have very different values.", "The cut breaks 9.8 Ti–N (1.99 Å) and 9.8 Ti–S (2.67 Å) bonds per nm², for the two new faces together.", "The slab is bare and stoichiometric. A learned potential (PET-OMat) chose its cut and starting positions, from which r²SCAN relaxed it. A reconstruction may have been missed, and no other thickness was tried."], "caution": "Some of these results are doubtful; see the notes after them.", "structure": {"cell": {"a": 3.389, "c": 12.107}, "sites": [["Ti", "4f", "1/3", "2/3", 0.1001], ["N", "4f", "1/3", "2/3", 0.568], ["S", "2b", 0, 0, 0.25]], "relaxed_in": "r²SCAN", "starting_structure": "a calculated one from the Alexandria database", "slab": {"atoms": 40, "thickness_A": 11.7, "surface_cell": {"a": 3.39, "b": 12.11, "gamma": 90.0}}}, "values": {"surface_energy_J_per_m2": 1.02, "work_function_eV": null, "tensile_surface_stress_averaged_over_directions_N_per_m": 2.5, "outer_atoms_move_out_from_slab_middle_A": {"S": 0.1}}, "ground_state": {"method": "r²SCAN", "program": "dft", "energy_above_hull_meV_per_atom": 34, "magnetic_order": "none"}, "notes_on_the_results": {"notes": ["The crystal has next to no gap, but the slab has one of 0.54 eV, and its Fermi level is taken at the middle of that. So its levels are unreliable, and aren't given as values.", "The remaining notes are on the crystal's structure and ground state.", "Learned potentials relaxed some other structures of this formula and put them higher, and DFT didn't calculate them, so one may still be lower.", "The ground state's bands, in r²SCAN, touch or overlap only slightly, and that functional can close a real gap."]}, "run_times": {"this_property": ["The learned potential PET-OMat, first guess at the structure, which DFT may not use (10 atoms): 8 s on 4 vCPUs (Intel Xeon).", "The learned potential PET-OMat, screening and relaxations of candidate slabs, 3 runs (at most 112 atoms): from 72 s (1 face) to 4.1 min (14 faces) on 16 vCPUs, summing to 7.2 min.", "r²SCAN relaxation in a fixed cell, 3 runs (cell with vacuum): from 23 s (20 atoms, 77 k-points, 6 steps) to 43 s (40 atoms, 33 k-points, 7 steps) on 16 vCPUs, summing to 99 s.", "r²SCAN single point, 4 runs: from 30 s (20 atoms, 160 k-points, cell with vacuum) to 70 s (40 atoms, 80 k-points, cell with vacuum) on 16 vCPUs (Intel Xeon), summing to 3.3 min.", "r²SCAN single point, 2 runs (10 atoms, 1,840 k-points): 1.8 to 2.7 min each on 4 vCPUs (Intel Xeon).", "r²SCAN single point with band energies, 3 runs (cell with vacuum): from 41 s (20 atoms, 160 k-points, bands at 37 k-points) to 56 s (40 atoms, 80 k-points, bands at 25 k-points) on 16 vCPUs, summing to 2.4 min.", "Together these used 4.2 vCPU-hours.", "These runs were for 3 cuts of its faces together."]}}